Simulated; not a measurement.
{"formula": "Ra2UZrO6", "space_group": "Fm-3m", "property": "effective masses", "method": {"name": "r²SCAN+U without spin–orbit coupling or phonons, as the bare bands' conductivity masses, averaged over each edge's carriers at 300 K", "program": "The DFT code and BoltzTraP2 26.3.1"}, "notes": ["The distance to the next band is the least at one k-point, among the states within 0.1 eV of the edge.", "The masses are averaged over magnetic domains.", "The moments are held in their order, which a real crystal may have lost at 300 K. Another order, even of nearly the same energy, can halve or double a heavy mass.", "These masses can depend strongly on the U, and with the same U two codes differed by a quarter in one of our tests. Real carriers in such a crystal may hop as small polarons, which are left out.", "In reality an actinide's 5f bands are much changed by spin–orbit coupling and by correlation, which are left out, so the figures for any edge that is made of them are only a rough guide.", "The remaining notes are on the crystal's structure and ground state.", "Nearly all the compounds of Ra from which the hull is built are copies of like elements' compounds, so a missing competing phase is likelier than usual.", "The ground state's moments on uranium are the spins alone, without the orbital moments that spin–orbit coupling brings. The real moments on uranium, and their order, may be quite different, or they may vanish.", "In our tests on UO₂, CeO₂ and CeF₃, the gap in r²SCAN+U was about 1 to 3 eV too narrow (against the measured gaps in Chen and Kaltsoyannis, J. Phys. Chem. C 126, 11426, 2022; Lukens et al., Chemical Science, 2023; and Itoh et al., Journal of Luminescence, 2009).", "With spin–orbit coupling a gap in r²SCAN+U is usually too narrow, so it needn't be nearer the real one than the gap without.", "r²SCAN+U can choose the wrong magnetic order, or give one to a crystal that really has none."], "caution": "Some of these results are doubtful; see the notes after them.", "values": {"electron_mass_mₑ": 1.9, "electron_density_of_states_mass_mₑ": 3.9, "effective_density_of_conduction_states_at_300_K_per_cm3": 1.9e+20, "distance_to_the_next_conduction_band_of_its_spin_eV": 0.0, "hole_mass_mₑ": 5.4, "hole_density_of_states_mass_mₑ": 5.2, "effective_density_of_valence_states_at_300_K_per_cm3": 2.9e+20, "distance_to_the_next_valence_band_of_its_spin_eV": 0.4}, "structure": {"cell": {"a": 8.736}, "sites": [["Ra", "8c", 0.25, 0.25, 0.25], ["U", "4a", 0, 0, 0], ["Zr", "4b", 0.5, 0.5, 0.5], ["O", "24e", 0.2581, 0, 0]], "relaxed_in": "r²SCAN+U (U = 1 eV on uranium)", "starting_structure": "a guess, made by putting other elements into another crystal's structure, with its cell estimated from like compounds, by learned potentials and a fit to DFT's volumes"}, "ground_state": {"method": "r²SCAN+U", "program": "dft", "energy_above_hull_meV_per_atom": 4, "magnetic_order": "antiferromagnetic"}, "notes_on_the_results": {"notes": ["Two bands of one spin meet at the conduction bottom, to within 5 meV.", "The magnetic cell is twice as large as the crystal's primitive cell. That folds the bands, so the next band can be the same one, brought from another wavevector.", "The remaining notes are on the crystal's structure and ground state.", "An order of the f orbitals strains the crystal by up to 0.5% and shifts atoms by up to 0.01 Å, which is averaged out in the structure that is given."], "on_the_method": {"known_error": "We have no test on magnets or on bands as narrow as its holes', whose masses depend strongly on the functional and the U, and whose real carriers often hop as small polarons."}}, "run_times": {"this_property": ["r²SCAN+U single point with band energies, 6 runs (20 atoms, 108 k-points, spin-polarised): from 20 s (bands at 1 k-point) to 4.7 min (bands at 320 k-points) on 16 vCPUs, summing to 9.5 min.", "BoltzTraP2, band interpolation and Boltzmann transport (20 atoms, 14 bands, 232 irreducible k-points): 8 s on 4 vCPUs (Intel Xeon).", "Together these used 2.6 vCPU-hours."]}}